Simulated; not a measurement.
{"formula": "KBe2PuCl8", "space_group": "R-3", "property": "effective masses", "method": {"name": "r²SCAN+rVV10 without spin–orbit coupling or phonons, as the bare bands' conductivity masses, averaged over each edge's carriers at 300 K", "program": "The DFT code and BoltzTraP2 26.3.1"}, "notes": ["A carrier's mass is the harmonic mean over directions.", "The distance to the next band is the least at one k-point, among the states within 0.1 eV of the edge.", "The masses are averaged over magnetic domains.", "A density-of-states mass is that of one band with both spins which would hold as many carriers.", "The moments are held in their order, which a real crystal may have lost at 300 K. Another order, even of nearly the same energy, can halve or double a heavy mass.", "Values are capped at 50 mₑ. A heavier mass is only rough, and the interpolation's noise can make it far too light.", "In reality an actinide's 5f bands are much changed by spin–orbit coupling and by correlation, which are left out, so the figures for any edge that is made of them are only a rough guide.", "Coordinates of k are in the reciprocal axes of the conventional cell.", "The remaining notes are on the crystal's structure and ground state.", "A partly filled 5f shell has several states in r²SCAN, and a calculation can end in one that is up to 0.1 eV per atom above the lowest, with another gap and another ranking of the magnetic orders.", "r²SCAN puts the filled 5f levels of plutonium too high and the empty ones too low, so the real gap may be much wider than r²SCAN's, as it was by 1.5 to 2 eV in our tests of three dioxides.", "With spin–orbit coupling a gap in r²SCAN+rVV10 is usually too narrow, so it needn't be nearer the real one than the gap without.", "r²SCAN+rVV10 can choose the wrong magnetic order, or give one to a crystal that really has none."], "caution": "Some of these results are doubtful; see the notes after them.", "values": {"electron_mass_mₑ": 31, "electron_masses_by_direction_mₑ": {"in the ab plane": 21, "along c": "over 50"}, "electron_density_of_states_mass_mₑ": 12, "effective_density_of_conduction_states_at_300_K_per_cm3": 1e+21, "conduction_bottom_at": "zone-boundary point k = (0, 0.5, 1)", "distance_to_the_next_conduction_band_of_its_spin_eV": 0.0, "distance_to_the_conduction_bottom_of_the_other_spin_eV": 1.65, "hole_mass_mₑ": "over 50", "hole_masses_by_direction_mₑ": {"in the ab plane": "over 50", "along c": "over 50"}, "hole_density_of_states_mass_mₑ": 16, "effective_density_of_valence_states_at_300_K_per_cm3": 1.6e+21, "valence_top_at": "zone-boundary point k = (0, 0.5, 1)", "distance_to_the_next_valence_band_of_its_spin_eV": 0.2, "distance_to_the_valence_top_of_the_other_spin_eV": 1.17}, "structure": {"cell": {"a": 6.121, "c": 26.915}, "sites": [["K", "3a", 0, 0, 0], ["Be", "6c", 0, 0, 0.2557], ["Pu", "3b", 0, 0, 0.5], ["Cl", "6c", 0, 0, 0.3273], ["Cl", "18f", 0.0194, 0.3233, 0.7723]], "relaxed_in": "r²SCAN+rVV10", "starting_structure": "a calculated one from the Alexandria database"}, "ground_state": {"method": "r²SCAN+rVV10", "program": "dft", "energy_above_hull_meV_per_atom": 53, "magnetic_order": "ferromagnetic", "kind_of_order_is_decided_in_this_method": false}, "notes_on_the_results": {"notes": ["Electrons, whose edge lies at the zone-boundary point k = (0, 0.5, 1): 21.2 mₑ in the ab plane and 1100 along c, with a harmonic mean of 31.4. Their density-of-states mass, that of one band with both spins which would hold as many carriers as all their valleys do, is 11.8 mₑ. At the edge's own wavevector, the next band of its spin lies 0.10 eV higher. Among the states within 0.1 eV of the edge, that vertical distance falls to zero. The other spin's edge lies about 1.65 eV higher.", "Holes, whose edge lies at the zone-boundary point k = (0, 0.5, 1): 130 mₑ in the ab plane and 4400 along c, with a harmonic mean of 200. Their density-of-states mass, that of one band with both spins which would hold as many carriers as all their valleys do, is 16.3 mₑ. At the edge's own wavevector, the next band of its spin lies 0.24 eV lower. Among the states within 0.1 eV of the edge, that vertical distance falls to about 0.20 eV. The other spin's edge lies about 1.17 eV lower.", "The gap of these bands, 1.02 eV, is well under HSE06's, 3.61, so their edges may be other states than the real ones, or have other shapes.", "A check of the slopes at some points suggests that the interpolation makes the electrons about 8% too heavy.", "The remaining notes are on the crystal's structure and ground state.", "The ground state's moments on plutonium are the spins alone, without the orbital moments that spin–orbit coupling brings. The real moments on plutonium, and their order, may be quite different, or they may vanish.", "The magnetic order is undecided, since the lowest states are too close to rank with confidence.", "The gap depends on the order: in r²SCAN+rVV10 and on the same k-points, another state, with opposed spins and no net moment, has a gap that is 0.06 eV wider.", "A distortion to a lower symmetry strains the crystal by up to 0.3% and shifts atoms by up to 0.01 Å, which is averaged out in the structure that is given."], "on_the_method": {"known_error": "We have no test on magnets or on bands as narrow as its electrons' and holes', whose masses depend strongly on the functional, and whose real carriers often hop as small polarons."}}, "run_times": {"this_property": ["r²SCAN+rVV10 single point with band energies, 4 runs (12 atoms, 140 k-points, spin-polarised): from 1.7 min (bands at 114 k-points) to 2.5 min (bands at 320 k-points) on 16 vCPUs (Intel Xeon), summing to 7.8 min.", "BoltzTraP2, band interpolation and Boltzmann transport (12 atoms, 5 bands, 241 irreducible k-points): 5 s on 4 vCPUs (AMD EPYC).", "Together these used 2.1 vCPU-hours."]}}